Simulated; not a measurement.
{"series": "Hyperfine couplings: oxygen vacancies in amorphous In–Ga–Zn oxides with In:Ga = 1:1", "what_changes": "Zn's share of the cations, and the rate of cooling where the members' names differ in it", "about": "These values are gathered from the members' own records, and the series may have further members that aren't given here. A pair of members is compared in the methods that have both. The methods disagree on it if two put it in opposite orders, each by more than any stated margin, and it's otherwise too close to tell if one is within that margin. Signs are counted likewise. A percentage is null where the mean size is within the margin. Agreement between methods doesn't show that they're right.", "quantities": [{"quantity": "the mean over a film of the standard deviation of the whole ESR pattern at charge +1, in mT", "methods_and_checks": ["Plane-wave PAW DFT in VASP 6.6.1, with the potentials In_d, Ga_d_GW, Zn, O and H, at 450 eV, in a periodic amorphous cell of about 72 metal atoms, made self-consistent at the one k-point (¼, ¼, ¼). Each run begins with a rough one in PBEsol, which in a charged cell gives a BRMIX warning, as it starts from neutral atoms. Every run is a single point at a structure that r²SCAN relaxed in our DFT code, in a cell that a learned potential had quenched. A defect's structure is a minimum from a search about one site. It needn't be the lowest there, nor its charge the stable one. The cell has one defect for about 100 O, and a uniform background cancels any charge. Its O are matched to the perfect film's by the least movement, which also names any vacant site, and a distance from the defect is from the nearest of that site and its H. r²SCAN and LAK are meta-GGAs, and HSE06 is a screened hybrid. A hyperfine coupling, as ESR or ENDOR sees it, is between the cell's one unpaired electron and a nucleus, with the atoms at rest, scalar relativity and no spin–orbit coupling. It has an isotropic (Fermi contact) part and a dipolar one, and its principal values include both. The core's polarisation is included for O, and left out for the metals. The nuclear g-factors are 5.586 for ¹H, −0.758 for ¹⁷O, 1.231 for ¹¹⁵In, 1.344 for ⁶⁹Ga and 0.350 for ⁶⁷Zn, from PySCF's table. An atom's spin is that within its own sphere, so the atoms' spins add up to less than one, and H's small sphere holds only about 37% of a neutral H atom's. The spread is the share of the atoms over which the spin lies, by the participation ratio of their spins' sizes. The pattern's standard deviation is that in field of all the ESR lines together, resolved splittings included, from the couplings of all the cell's In, Ga and H, taken as those isotopes, over all directions, at a g of 2 and in a much greater field. It isn't one line's width, and where one nucleus gives most of it, ESR may see separate lines. In, Ga and Zn count as bonded to O within 2.65, 2.35 and 2.5 Å, and to H within 2.45, 2.2 and 2.25, and H to O within 1.3. Such a form is almost never the stable one, and many sites have none. Of about 2,100, 99% lay over the mean of the two neighbouring charges in HSE06, and a neutral H atom by 1.7 to 3.2 eV. In eight small radicals in r²SCAN, each element's largest principal values were on average within 3% of those of PySCF with all electrons. In another, whose spin lies in a p orbital of O, r²SCAN's isotropic part there was 50% too large, and HSE06's 4%. At a Zn with spin in its d shell, the core's term that is left out can exceed the isotropic coupling. In six defects' cells in r²SCAN, four k-points moved the largest isotropic coupling by at most 3%, though in three the gap closed, so a larger cell, which wasn't tried, might not hold the electron so. LAK's and HSE06's values are at r²SCAN's structure, and would differ at their own. No second code has repeated a film. Against the largest principal values at ten nuclei, of interstitial Zn in ZnSe, H in CaF₂, muonium in MgO and the radicals ZnH, GaO and InO, HSE06's median miss was 5%, with eight within 30%, which passes our bars of 15% and three quarters. r²SCAN's was 5%, and LAK's 6%. But the only Ga and In among them, in GaO and InO, were 46 and 68% too small in HSE06, 30 and 44% in r²SCAN, and 10 and 12% in LAK. We found no measured coupling of a vacancy, or in a film. Sites with no such form, which can be most of them, give no value. Two sites that lead to one form count once, and a quantity is over those that have it in all its methods. The methods share their atoms, so they can agree on a difference that is only the sample's scatter."], "members": [{"member": "In:Ga:Zn = 1:1:0, cooled at 10 K/ps", "note": "Over 27 values, with a standard error of about 38.6. In 8, the form lies over another that a wider search found at its site. In 7, the form is shallow in r²SCAN, and may ionise in a larger cell. In 1, the form relaxes to another structure in HSE06.", "r²SCAN": 220.6, "LAK": 220.5, "HSE06": 231.3}, {"member": "In:Ga:Zn = 1:1:1, cooled at 10 K/ps", "note": "Over 53 values, with a standard error of about 19.8. In 28, the form is shallow in r²SCAN, and may ionise in a larger cell. In 5, the form lies over another that a wider search found at its site. In 2, the form relaxes to another structure in HSE06, and ionises.", "r²SCAN": 182.2, "LAK": 182.8, "HSE06": 196.5}, {"member": "In:Ga:Zn = 1:1:2, cooled at 30 K/ps", "note": "Over 37 values, with a standard error of about 25.6. In 1, the form relaxes to another structure in HSE06. In 7, the form lies over another that a wider search found at its site. In 12, the form is shallow in r²SCAN, and may ionise in a larger cell.", "r²SCAN": 167.1, "LAK": 167.6, "HSE06": 181.0}, {"member": "In:Ga:Zn = 1:1:4, cooled at 10 K/ps", "note": "Over 22 values, with a standard error of about 20.6. In 10, the form is shallow in r²SCAN, and may ionise in a larger cell. In 3, the form lies over another that a wider search found at its site.", "r²SCAN": 71.5, "LAK": 71.1, "HSE06": 76.5}], "agreement": {"margin": 54.5, "all methods": {"on_each_member's_sign": {"agree": 4, "disagree": 0}, "on_each_pair's_order": {"agree": 3, "disagree": 0, "too_close_to_tell": 3}}, "LAK against r²SCAN": {"on_each_member's_sign": {"agree": 4, "disagree": 0}, "on_each_pair's_order": {"agree": 3, "disagree": 0, "too_close_to_tell": 3}, "mean_difference": 0.15, "mean_absolute_difference_as_percent_of_the_mean_size": 0.2, "mean_absolute_difference_in_changes_between_members_as_percent_of_their_mean_size": 0.8}, "HSE06 against r²SCAN": {"on_each_member's_sign": {"agree": 4, "disagree": 0}, "on_each_pair's_order": {"agree": 3, "disagree": 0, "too_close_to_tell": 3}, "mean_difference": 11.0, "mean_absolute_difference_as_percent_of_the_mean_size": 6.8, "mean_absolute_difference_in_changes_between_members_as_percent_of_their_mean_size": 6.7}}}, {"quantity": "the mean over a film of ¹¹⁵In's isotropic coupling at the metal with the most spin at charge +1, in MHz", "methods_and_checks": ["Plane-wave PAW DFT in VASP 6.6.1, with the potentials In_d, Ga_d_GW, Zn, O and H, at 450 eV, in a periodic amorphous cell of about 72 metal atoms, made self-consistent at the one k-point (¼, ¼, ¼). Each run begins with a rough one in PBEsol, which in a charged cell gives a BRMIX warning, as it starts from neutral atoms. Every run is a single point at a structure that r²SCAN relaxed in our DFT code, in a cell that a learned potential had quenched. A defect's structure is a minimum from a search about one site. It needn't be the lowest there, nor its charge the stable one. The cell has one defect for about 100 O, and a uniform background cancels any charge. Its O are matched to the perfect film's by the least movement, which also names any vacant site, and a distance from the defect is from the nearest of that site and its H. r²SCAN and LAK are meta-GGAs, and HSE06 is a screened hybrid. A hyperfine coupling, as ESR or ENDOR sees it, is between the cell's one unpaired electron and a nucleus, with the atoms at rest, scalar relativity and no spin–orbit coupling. It has an isotropic (Fermi contact) part and a dipolar one, and its principal values include both. The core's polarisation is included for O, and left out for the metals. The nuclear g-factors are 5.586 for ¹H, −0.758 for ¹⁷O, 1.231 for ¹¹⁵In, 1.344 for ⁶⁹Ga and 0.350 for ⁶⁷Zn, from PySCF's table. An atom's spin is that within its own sphere, so the atoms' spins add up to less than one, and H's small sphere holds only about 37% of a neutral H atom's. The spread is the share of the atoms over which the spin lies, by the participation ratio of their spins' sizes. The pattern's standard deviation is that in field of all the ESR lines together, resolved splittings included, from the couplings of all the cell's In, Ga and H, taken as those isotopes, over all directions, at a g of 2 and in a much greater field. It isn't one line's width, and where one nucleus gives most of it, ESR may see separate lines. In, Ga and Zn count as bonded to O within 2.65, 2.35 and 2.5 Å, and to H within 2.45, 2.2 and 2.25, and H to O within 1.3. Such a form is almost never the stable one, and many sites have none. Of about 2,100, 99% lay over the mean of the two neighbouring charges in HSE06, and a neutral H atom by 1.7 to 3.2 eV. In eight small radicals in r²SCAN, each element's largest principal values were on average within 3% of those of PySCF with all electrons. In another, whose spin lies in a p orbital of O, r²SCAN's isotropic part there was 50% too large, and HSE06's 4%. At a Zn with spin in its d shell, the core's term that is left out can exceed the isotropic coupling. In six defects' cells in r²SCAN, four k-points moved the largest isotropic coupling by at most 3%, though in three the gap closed, so a larger cell, which wasn't tried, might not hold the electron so. LAK's and HSE06's values are at r²SCAN's structure, and would differ at their own. No second code has repeated a film. Against the largest principal values at ten nuclei, of interstitial Zn in ZnSe, H in CaF₂, muonium in MgO and the radicals ZnH, GaO and InO, HSE06's median miss was 5%, with eight within 30%, which passes our bars of 15% and three quarters. r²SCAN's was 5%, and LAK's 6%. But the only Ga and In among them, in GaO and InO, were 46 and 68% too small in HSE06, 30 and 44% in r²SCAN, and 10 and 12% in LAK. We found no measured coupling of a vacancy, or in a film. Sites with no such form, which can be most of them, give no value. Two sites that lead to one form count once, and a quantity is over those that have it in all its methods. The methods share their atoms, so they can agree on a difference that is only the sample's scatter."], "members": [{"member": "In:Ga:Zn = 1:1:0, cooled at 10 K/ps", "note": "Over 12 values, with a standard error of about 601. In 3, the form lies over another that a wider search found at its site. In 1, the form is shallow in r²SCAN, and may ionise in a larger cell.", "r²SCAN": 3575.0, "LAK": 3603.0, "HSE06": 3772.0}, {"member": "In:Ga:Zn = 1:1:1, cooled at 10 K/ps", "note": "Over 24 values, with a standard error of about 223. In 15, the form is shallow in r²SCAN, and may ionise in a larger cell. In 2, the form lies over another that a wider search found at its site. In 1, the form relaxes to another structure in HSE06, and ionises.", "r²SCAN": 2917.0, "LAK": 2943.0, "HSE06": 3191.0}, {"member": "In:Ga:Zn = 1:1:2, cooled at 30 K/ps", "note": "Over 15 values, with a standard error of about 321. In 3, the form lies over another that a wider search found at its site. In 4, the form is shallow in r²SCAN, and may ionise in a larger cell.", "r²SCAN": 3074.0, "LAK": 3137.0, "HSE06": 3374.0}], "agreement": {"margin": 850.0, "all methods": {"on_each_member's_sign": {"agree": 3, "disagree": 0}, "on_each_pair's_order": {"agree": 0, "disagree": 0, "too_close_to_tell": 3}}, "LAK against r²SCAN": {"on_each_member's_sign": {"agree": 3, "disagree": 0}, "on_each_pair's_order": {"agree": 0, "disagree": 0, "too_close_to_tell": 3}, "mean_difference": 39.0, "mean_absolute_difference_as_percent_of_the_mean_size": 1.2, "mean_absolute_difference_in_changes_between_members_as_percent_of_their_mean_size": null}, "HSE06 against r²SCAN": {"on_each_member's_sign": {"agree": 3, "disagree": 0}, "on_each_pair's_order": {"agree": 0, "disagree": 0, "too_close_to_tell": 3}, "mean_difference": 257.0, "mean_absolute_difference_as_percent_of_the_mean_size": 8.1, "mean_absolute_difference_in_changes_between_members_as_percent_of_their_mean_size": null}}}, {"quantity": "the mean over a film of ⁶⁹Ga's isotropic coupling at the metal with the most spin at charge +1, in MHz", "methods_and_checks": ["Plane-wave PAW DFT in VASP 6.6.1, with the potentials In_d, Ga_d_GW, Zn, O and H, at 450 eV, in a periodic amorphous cell of about 72 metal atoms, made self-consistent at the one k-point (¼, ¼, ¼). Each run begins with a rough one in PBEsol, which in a charged cell gives a BRMIX warning, as it starts from neutral atoms. Every run is a single point at a structure that r²SCAN relaxed in our DFT code, in a cell that a learned potential had quenched. A defect's structure is a minimum from a search about one site. It needn't be the lowest there, nor its charge the stable one. The cell has one defect for about 100 O, and a uniform background cancels any charge. Its O are matched to the perfect film's by the least movement, which also names any vacant site, and a distance from the defect is from the nearest of that site and its H. r²SCAN and LAK are meta-GGAs, and HSE06 is a screened hybrid. A hyperfine coupling, as ESR or ENDOR sees it, is between the cell's one unpaired electron and a nucleus, with the atoms at rest, scalar relativity and no spin–orbit coupling. It has an isotropic (Fermi contact) part and a dipolar one, and its principal values include both. The core's polarisation is included for O, and left out for the metals. The nuclear g-factors are 5.586 for ¹H, −0.758 for ¹⁷O, 1.231 for ¹¹⁵In, 1.344 for ⁶⁹Ga and 0.350 for ⁶⁷Zn, from PySCF's table. An atom's spin is that within its own sphere, so the atoms' spins add up to less than one, and H's small sphere holds only about 37% of a neutral H atom's. The spread is the share of the atoms over which the spin lies, by the participation ratio of their spins' sizes. The pattern's standard deviation is that in field of all the ESR lines together, resolved splittings included, from the couplings of all the cell's In, Ga and H, taken as those isotopes, over all directions, at a g of 2 and in a much greater field. It isn't one line's width, and where one nucleus gives most of it, ESR may see separate lines. In, Ga and Zn count as bonded to O within 2.65, 2.35 and 2.5 Å, and to H within 2.45, 2.2 and 2.25, and H to O within 1.3. Such a form is almost never the stable one, and many sites have none. Of about 2,100, 99% lay over the mean of the two neighbouring charges in HSE06, and a neutral H atom by 1.7 to 3.2 eV. In eight small radicals in r²SCAN, each element's largest principal values were on average within 3% of those of PySCF with all electrons. In another, whose spin lies in a p orbital of O, r²SCAN's isotropic part there was 50% too large, and HSE06's 4%. At a Zn with spin in its d shell, the core's term that is left out can exceed the isotropic coupling. In six defects' cells in r²SCAN, four k-points moved the largest isotropic coupling by at most 3%, though in three the gap closed, so a larger cell, which wasn't tried, might not hold the electron so. LAK's and HSE06's values are at r²SCAN's structure, and would differ at their own. No second code has repeated a film. Against the largest principal values at ten nuclei, of interstitial Zn in ZnSe, H in CaF₂, muonium in MgO and the radicals ZnH, GaO and InO, HSE06's median miss was 5%, with eight within 30%, which passes our bars of 15% and three quarters. r²SCAN's was 5%, and LAK's 6%. But the only Ga and In among them, in GaO and InO, were 46 and 68% too small in HSE06, 30 and 44% in r²SCAN, and 10 and 12% in LAK. We found no measured coupling of a vacancy, or in a film. Sites with no such form, which can be most of them, give no value. Two sites that lead to one form count once, and a quantity is over those that have it in all its methods. The methods share their atoms, so they can agree on a difference that is only the sample's scatter."], "members": [{"member": "In:Ga:Zn = 1:1:0, cooled at 10 K/ps", "note": "Over 15 values, with a standard error of about 202. In 6, the form is shallow in r²SCAN, and may ionise in a larger cell. In 5, the form lies over another that a wider search found at its site. In 1, the form relaxes to another structure in HSE06.", "r²SCAN": 1703.0, "LAK": 1774.0, "HSE06": 1758.0}, {"member": "In:Ga:Zn = 1:1:1, cooled at 10 K/ps", "note": "Over 25 values, with a standard error of about 154. In 11, the form is shallow in r²SCAN, and may ionise in a larger cell. In 3, the form lies over another that a wider search found at its site. In 1, the form relaxes to another structure in HSE06, and ionises.", "r²SCAN": 1702.0, "LAK": 1783.0, "HSE06": 1767.0}, {"member": "In:Ga:Zn = 1:1:2, cooled at 30 K/ps", "note": "Over 18 values, with a standard error of about 101. In 1, the form relaxes to another structure in HSE06. In 5, the form is shallow in r²SCAN, and may ionise in a larger cell. In 3, the form lies over another that a wider search found at its site.", "r²SCAN": 1362.0, "LAK": 1400.0, "HSE06": 1396.0}, {"member": "In:Ga:Zn = 1:1:4, cooled at 10 K/ps", "note": "Over 9 values, with a standard error of about 148. In 3, the form is shallow in r²SCAN, and may ionise in a larger cell.", "r²SCAN": 1619.0, "LAK": 1713.0, "HSE06": 1704.0}], "agreement": {"margin": 286.0, "all methods": {"on_each_member's_sign": {"agree": 4, "disagree": 0}, "on_each_pair's_order": {"agree": 2, "disagree": 0, "too_close_to_tell": 4}}, "LAK against r²SCAN": {"on_each_member's_sign": {"agree": 4, "disagree": 0}, "on_each_pair's_order": {"agree": 2, "disagree": 0, "too_close_to_tell": 4}, "mean_difference": 71.0, "mean_absolute_difference_as_percent_of_the_mean_size": 4.4, "mean_absolute_difference_in_changes_between_members_as_percent_of_their_mean_size": null}, "HSE06 against r²SCAN": {"on_each_member's_sign": {"agree": 4, "disagree": 0}, "on_each_pair's_order": {"agree": 2, "disagree": 0, "too_close_to_tell": 4}, "mean_difference": 59.8, "mean_absolute_difference_as_percent_of_the_mean_size": 3.7, "mean_absolute_difference_in_changes_between_members_as_percent_of_their_mean_size": null}}}, {"quantity": "the mean over a film of ⁶⁷Zn's isotropic coupling at the metal with the most spin at charge +1, in MHz", "methods_and_checks": ["Plane-wave PAW DFT in VASP 6.6.1, with the potentials In_d, Ga_d_GW, Zn, O and H, at 450 eV, in a periodic amorphous cell of about 72 metal atoms, made self-consistent at the one k-point (¼, ¼, ¼). Each run begins with a rough one in PBEsol, which in a charged cell gives a BRMIX warning, as it starts from neutral atoms. Every run is a single point at a structure that r²SCAN relaxed in our DFT code, in a cell that a learned potential had quenched. A defect's structure is a minimum from a search about one site. It needn't be the lowest there, nor its charge the stable one. The cell has one defect for about 100 O, and a uniform background cancels any charge. Its O are matched to the perfect film's by the least movement, which also names any vacant site, and a distance from the defect is from the nearest of that site and its H. r²SCAN and LAK are meta-GGAs, and HSE06 is a screened hybrid. A hyperfine coupling, as ESR or ENDOR sees it, is between the cell's one unpaired electron and a nucleus, with the atoms at rest, scalar relativity and no spin–orbit coupling. It has an isotropic (Fermi contact) part and a dipolar one, and its principal values include both. The core's polarisation is included for O, and left out for the metals. The nuclear g-factors are 5.586 for ¹H, −0.758 for ¹⁷O, 1.231 for ¹¹⁵In, 1.344 for ⁶⁹Ga and 0.350 for ⁶⁷Zn, from PySCF's table. An atom's spin is that within its own sphere, so the atoms' spins add up to less than one, and H's small sphere holds only about 37% of a neutral H atom's. The spread is the share of the atoms over which the spin lies, by the participation ratio of their spins' sizes. The pattern's standard deviation is that in field of all the ESR lines together, resolved splittings included, from the couplings of all the cell's In, Ga and H, taken as those isotopes, over all directions, at a g of 2 and in a much greater field. It isn't one line's width, and where one nucleus gives most of it, ESR may see separate lines. In, Ga and Zn count as bonded to O within 2.65, 2.35 and 2.5 Å, and to H within 2.45, 2.2 and 2.25, and H to O within 1.3. Such a form is almost never the stable one, and many sites have none. Of about 2,100, 99% lay over the mean of the two neighbouring charges in HSE06, and a neutral H atom by 1.7 to 3.2 eV. In eight small radicals in r²SCAN, each element's largest principal values were on average within 3% of those of PySCF with all electrons. In another, whose spin lies in a p orbital of O, r²SCAN's isotropic part there was 50% too large, and HSE06's 4%. At a Zn with spin in its d shell, the core's term that is left out can exceed the isotropic coupling. In six defects' cells in r²SCAN, four k-points moved the largest isotropic coupling by at most 3%, though in three the gap closed, so a larger cell, which wasn't tried, might not hold the electron so. LAK's and HSE06's values are at r²SCAN's structure, and would differ at their own. No second code has repeated a film. Against the largest principal values at ten nuclei, of interstitial Zn in ZnSe, H in CaF₂, muonium in MgO and the radicals ZnH, GaO and InO, HSE06's median miss was 5%, with eight within 30%, which passes our bars of 15% and three quarters. r²SCAN's was 5%, and LAK's 6%. But the only Ga and In among them, in GaO and InO, were 46 and 68% too small in HSE06, 30 and 44% in r²SCAN, and 10 and 12% in LAK. We found no measured coupling of a vacancy, or in a film. Sites with no such form, which can be most of them, give no value. Two sites that lead to one form count once, and a quantity is over those that have it in all its methods. The methods share their atoms, so they can agree on a difference that is only the sample's scatter."], "members": [{"member": "In:Ga:Zn = 1:1:1, cooled at 10 K/ps", "note": "Over 4 values, with a standard error of about 99. In 2, the form is shallow in r²SCAN, and may ionise in a larger cell.", "r²SCAN": 431.0, "LAK": 435.0, "HSE06": 444.0}, {"member": "In:Ga:Zn = 1:1:2, cooled at 30 K/ps", "note": "Over 4 values, with a standard error of about 33. In 1, the form lies over another that a wider search found at its site. In 3, the form is shallow in r²SCAN, and may ionise in a larger cell.", "r²SCAN": 268.0, "LAK": 278.0, "HSE06": 284.0}, {"member": "In:Ga:Zn = 1:1:4, cooled at 10 K/ps", "note": "Over 10 values, with a standard error of about 22. In 2, the form lies over another that a wider search found at its site. In 6, the form is shallow in r²SCAN, and may ionise in a larger cell.", "r²SCAN": 288.0, "LAK": 294.0, "HSE06": 302.0}], "agreement": {"margin": 140.0, "all methods": {"on_each_member's_sign": {"agree": 3, "disagree": 0}, "on_each_pair's_order": {"agree": 2, "disagree": 0, "too_close_to_tell": 1}}, "LAK against r²SCAN": {"on_each_member's_sign": {"agree": 3, "disagree": 0}, "on_each_pair's_order": {"agree": 2, "disagree": 0, "too_close_to_tell": 1}, "mean_difference": 6.67, "mean_absolute_difference_as_percent_of_the_mean_size": 2.0, "mean_absolute_difference_in_changes_between_members_as_percent_of_their_mean_size": null}, "HSE06 against r²SCAN": {"on_each_member's_sign": {"agree": 3, "disagree": 0}, "on_each_pair's_order": {"agree": 2, "disagree": 0, "too_close_to_tell": 1}, "mean_difference": 14.3, "mean_absolute_difference_as_percent_of_the_mean_size": 4.4, "mean_absolute_difference_in_changes_between_members_as_percent_of_their_mean_size": null}}}]}